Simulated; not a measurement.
{"formula": "C2H4LiNaO5", "space_group": "P-1", "property": "phonon spectrum", "method": {"name": "harmonic phonons by finite displacements in r²SCAN+rVV10", "program": "The DFT code for the forces and phonopy 4.13 for the interpolation, with our own scripts for the force constants and sums", "known_error": "In our tests of r²SCAN on insulators without moments, the highest optical frequency at Γ, without any longitudinal shift, was typically 1.3% from the measured one (91 crystals) and the entropy at 298 K 1.2% (62), with nine in ten within about 6 and 4%, but one soft polar mode was 30% too low."}, "notes": ["The force constants are from frozen waves at 8 distinct wavevectors, on a superlattice that is at least 13 Å across.", "The LO–TO splitting is from Born charges and ε∞ found by perturbation theory with r²SCAN.", "The optical frequencies at Γ are without the shift of the longitudinal modes.", "The sums over the modes are given whether or not the crystal survives to each temperature, and leave out anharmonicity and thermal expansion.", "An instability between the calculated wavevectors could be missed, as could a weak one to a uniform strain.", "The Debye temperature is that of a Debye spectrum with the same mean frequency, and can lie far from the usual one, which rests on the sound waves.", "The dispersion's lines are in the reciprocal axes of the conventional cell, and run from Γ up to the wave that doubles the primitive cell. A point with * is interpolated, which is least sure for the lowest branches, and can make a real mode imaginary. At ζ = 0 the longitudinal modes have their shift for that direction. Only the lowest and the highest modes are listed, and … stands for the rest.", "Wavevectors q are in the reciprocal axes of the conventional cell.", "The remaining notes are on the crystal's structure and ground state.", "The gap in r²SCAN+rVV10 is typically 20 to 30% too narrow, by our tests."], "caution": "Some of these results are doubtful; see the notes after them.", "structure": {"cell": {"a": 6.812, "b": 8.094, "c": 10.184, "alpha": 110.53, "beta": 96.58, "gamma": 91.93}, "sites": [["Na", "2i", 0.0967, 0.3531, 0.3503], ["Na", "2i", 0.4086, 0.6396, 0.647], ["Li", "2i", 0.2141, 0.9297, 0.8557], ["Li", "2i", 0.3229, 0.6287, 0.2029], ["H", "2i", 0.0393, 0.8888, 0.5053], ["H", "2i", 0.0696, 0.9326, 0.2618], ["H", "2i", 0.1322, 0.0341, 0.1647], ["H", "2i", 0.1321, 0.4702, 0.8761], ["H", "2i", 0.3068, 0.2939, 0.973], ["H", "2i", 0.3276, 0.0814, 0.4851], ["H", "2i", 0.4363, 0.0585, 0.7287], ["H", "2i", 0.4495, 0.0232, 0.1689], ["C", "2i", 0.0996, 0.7675, 0.4373], ["C", "2i", 0.2002, 0.6075, 0.9105], ["C", "2i", 0.2964, 0.2571, 0.0668], ["C", "2i", 0.3766, 0.2176, 0.5592], ["O", "2i", 0.041, 0.0346, 0.2326], ["O", "2i", 0.1271, 0.7601, 0.3155], ["O", "2i", 0.1336, 0.6511, 0.4898], ["O", "2i", 0.1833, 0.6793, 0.8177], ["O", "2i", 0.2667, 0.0946, 0.0456], ["O", "2i", 0.285, 0.6783, 0.034], ["O", "2i", 0.3157, 0.3792, 0.186], ["O", "2i", 0.3689, 0.3389, 0.5094], ["O", "2i", 0.4352, 0.9548, 0.7596], ["O", "2i", 0.4353, 0.237, 0.6857]], "relaxed_in": "r²SCAN+rVV10", "starting_structure": "a calculated one from the Materials Project"}, "values": {"has_imaginary_modes": null, "highest_frequency_cm-1": 3616, "optical_frequencies_at_gamma_cm-1": [42, 49, 58, 60, 63, 71, 77, 77, 80, 88, 95, 99, 106, 111, 112, 114, 118, 118, 122, 124, 132, 136, 136, 138, 140, 140, 147, 152, 156, 161, 162, 167, 169, 175, 178, 178, 181, 182, 184, 190, 195, 204, 206, 210, 212, 214, 215, 219, 220, 223, 226, 229, 234, 238, 238, 241, 243, 247, 248, 256, 264, 265, 274, 278, 281, 287, 296, 310, 311, 426, 428, 446, 449, 456, 464, 486, 493, 497, 503, 514, 517, 599, 601, 685, 687, 698, 716, 771, 774, 775, 779, 782, 785, 793, 809, 832, 835, 844, 850, 904, 908, 1063, 1065, 1066, 1066, 1071, 1073, 1079, 1081, 1367, 1369, 1374, 1376, 1379, 1384, 1385, 1388, 1398, 1400, 1402, 1403, 1403, 1412, 1415, 1430, 1600, 1609, 1612, 1615, 1620, 1625, 1648, 1649, 1665, 1688, 1701, 1705, 2910, 2911, 2912, 2914, 2917, 2929, 2961, 2961, 3157, 3160, 3266, 3269, 3447, 3450, 3604, 3608], "highest_longitudinal_frequency_at_gamma_cm-1": 3616, "frequencies_at_zone_boundary_cm-1": {"q = (0, 1/2, 1/2)": [22, 44, 46, 53, 57, 59, 68, 74, 77, 82, 82, 86, 89, 95, 99, 99, 107, 108, 114, 114, 120, 121, 122, 125, 127, 132, 135, 135, 142, 143, 149, 152, 160, 161, 165, 170, 170, 172, 179, 183, 184, 184, 189, 189, 206, 206, 212, 215, 217, 218, 222, 226, 229, 231, 233, 234, 236, 238, 244, 245, 252, 258, 261, 263, 267, 272, 275, 280, 290, 294, 305, 316, 426, 428, 445, 456, 457, 470, 490, 494, 497, 503, 520, 520, 599, 605, 686, 687, 716, 716, 771, 774, 775, 779, 784, 785, 798, 810, 834, 834, 845, 848, 903, 910, 1063, 1065, 1066, 1066, 1071, 1073, 1079, 1081, 1369, 1374, 1375, 1376, 1378, 1385, 1386, 1388, 1398, 1401, 1402, 1403, 1406, 1414, 1415, 1429, 1602, 1604, 1612, 1614, 1628, 1648, 1648, 1653, 1668, 1698, 1709, 1710, 2910, 2911, 2914, 2914, 2918, 2929, 2961, 2962, 3157, 3174, 3266, 3295, 3446, 3454, 3603, 3612], "q = (0, 0, 1/2)": [30, 31, 39, 48, 55, 57, 61, 64, 73, 80, 87, 87, 90, 93, 94, 103, 104, 116, 117, 118, 122, 122, 123, 125, 126, 132, 134, 137, 139, 147, 147, 152, 153, 166, 167, 169, 174, 175, 177, 181, 186, 188, 195, 198, 202, 205, 210, 210, 214, 218, 220, 222, 226, 231, 231, 233, 236, 238, 240, 241, 248, 254, 255, 258, 268, 269, 284, 285, 288, 298, 311, 324, 426, 429, 448, 448, 457, 466, 495, 496, 497, 502, 517, 524, 598, 601, 687, 687, 699, 716, 771, 774, 777, 777, 782, 785, 801, 809, 835, 836, 850, 853, 909, 913, 1063, 1065, 1066, 1066, 1071, 1073, 1079, 1081, 1367, 1370, 1375, 1376, 1380, 1384, 1386, 1388, 1398, 1400, 1402, 1403, 1406, 1415, 1415, 1430, 1600, 1607, 1612, 1618, 1632, 1647, 1648, 1661, 1683, 1683, 1702, 1709, 2911, 2911, 2912, 2914, 2918, 2929, 2961, 2962, 3156, 3165, 3265, 3276, 3447, 3453, 3604, 3611], "q = (0, 1/2, 0)": [35, 39, 46, 48, 52, 60, 64, 70, 74, 80, 83, 84, 94, 96, 99, 102, 106, 109, 113, 116, 117, 119, 119, 121, 126, 129, 129, 134, 138, 140, 144, 157, 159, 162, 164, 168, 172, 176, 182, 183, 186, 190, 198, 204, 208, 210, 214, 215, 216, 218, 220, 226, 227, 232, 232, 234, 236, 239, 243, 244, 250, 251, 257, 259, 267, 271, 276, 283, 292, 294, 307, 310, 426, 428, 445, 453, 457, 476, 490, 491, 497, 503, 519, 521, 599, 605, 685, 687, 710, 716, 771, 774, 776, 778, 785, 790, 792, 810, 832, 834, 846, 849, 907, 910, 1063, 1065, 1066, 1066, 1071, 1073, 1079, 1081, 1369, 1374, 1375, 1377, 1380, 1382, 1388, 1389, 1398, 1402, 1402, 1403, 1405, 1413, 1415, 1429, 1605, 1610, 1615, 1616, 1624, 1627, 1649, 1649, 1672, 1693, 1700, 1718, 2910, 2911, 2914, 2914, 2918, 2929, 2961, 2962, 3160, 3170, 3271, 3285, 3447, 3451, 3604, 3608], "q = (1/2, 0, 1/2)": [35, 45, 52, 58, 61, 61, 66, 69, 77, 77, 82, 86, 95, 96, 104, 107, 109, 112, 120, 125, 126, 129, 131, 135, 135, 140, 142, 146, 150, 156, 157, 161, 161, 164, 164, 170, 175, 179, 182, 184, 184, 191, 194, 195, 202, 203, 206, 210, 212, 212, 219, 222, 226, 226, 228, 232, 235, 237, 241, 247, 251, 252, 256, 259, 261, 263, 276, 281, 288, 295, 306, 310, 430, 440, 446, 446, 458, 459, 488, 493, 512, 515, 524, 531, 593, 611, 678, 692, 703, 708, 772, 776, 777, 779, 784, 786, 793, 798, 826, 828, 853, 857, 902, 905, 1063, 1065, 1065, 1068, 1071, 1073, 1079, 1080, 1368, 1368, 1378, 1379, 1380, 1382, 1385, 1386, 1399, 1401, 1402, 1402, 1404, 1412, 1414, 1429, 1606, 1608, 1621, 1622, 1630, 1645, 1649, 1650, 1653, 1660, 1700, 1700, 2908, 2912, 2915, 2916, 2918, 2927, 2961, 2961, 3155, 3162, 3261, 3269, 3445, 3461, 3602, 3610], "q = (1/2, 1/2, 1/2)": [38, 56, 60, 60, 68, 70, 79, 79, 82, 85, 85, 87, 92, 94, 99, 100, 103, 104, 110, 120, 120, 121, 124, 131, 132, 140, 142, 145, 152, 154, 160, 162, 167, 169, 171, 171, 174, 175, 180, 184, 189, 190, 193, 196, 201, 204, 206, 212, 213, 216, 219, 224, 225, 226, 229, 230, 232, 236, 241, 247, 249, 251, 260, 264, 268, 273, 275, 277, 284, 289, 302, 308, 430, 433, 446, 449, 458, 461, 486, 489, 515, 516, 523, 530, 593, 616, 679, 696, 701, 707, 774, 775, 775, 780, 783, 787, 794, 800, 825, 828, 853, 855, 900, 905, 1063, 1065, 1065, 1068, 1071, 1072, 1079, 1080, 1370, 1371, 1376, 1379, 1380, 1383, 1384, 1386, 1400, 1400, 1401, 1402, 1404, 1412, 1414, 1428, 1602, 1606, 1614, 1619, 1636, 1650, 1651, 1656, 1661, 1661, 1697, 1703, 2909, 2912, 2915, 2915, 2918, 2926, 2961, 2961, 3156, 3170, 3263, 3275, 3445, 3459, 3602, 3610], "q = (1/2, 0, 0)": [39, 48, 51, 54, 60, 61, 67, 71, 74, 85, 92, 93, 93, 97, 105, 106, 108, 111, 118, 120, 122, 126, 130, 130, 132, 134, 141, 149, 150, 153, 153, 161, 161, 165, 166, 175, 176, 179, 180, 185, 190, 190, 192, 199, 203, 205, 208, 210, 211, 213, 217, 220, 223, 226, 229, 229, 236, 236, 240, 248, 252, 253, 256, 260, 263, 271, 279, 283, 285, 295, 304, 309, 435, 438, 445, 447, 458, 460, 488, 490, 513, 515, 525, 530, 593, 615, 677, 695, 699, 709, 773, 776, 777, 779, 783, 785, 792, 799, 825, 828, 854, 856, 902, 904, 1063, 1065, 1065, 1068, 1071, 1072, 1079, 1080, 1368, 1368, 1375, 1379, 1382, 1382, 1384, 1387, 1400, 1400, 1401, 1402, 1404, 1412, 1414, 1429, 1606, 1607, 1617, 1619, 1629, 1630, 1648, 1654, 1657, 1665, 1699, 1701, 2908, 2912, 2914, 2916, 2917, 2927, 2961, 2961, 3157, 3159, 3264, 3266, 3447, 3458, 3603, 3610], "q = (1/2, 1/2, 0)": [48, 51, 58, 61, 66, 67, 73, 77, 82, 83, 90, 91, 92, 94, 99, 103, 106, 109, 112, 118, 120, 122, 129, 130, 134, 134, 138, 141, 150, 150, 157, 158, 163, 166, 170, 170, 178, 178, 181, 186, 190, 190, 198, 200, 201, 204, 209, 213, 214, 215, 219, 222, 223, 228, 229, 229, 233, 238, 239, 244, 251, 252, 259, 262, 269, 273, 278, 278, 284, 289, 302, 307, 430, 432, 447, 448, 457, 462, 486, 488, 514, 518, 525, 528, 593, 620, 679, 695, 700, 708, 772, 776, 778, 779, 784, 785, 794, 800, 824, 828, 852, 856, 903, 903, 1063, 1065, 1065, 1068, 1071, 1072, 1079, 1080, 1370, 1371, 1377, 1380, 1380, 1381, 1384, 1386, 1400, 1401, 1401, 1402, 1404, 1412, 1414, 1428, 1601, 1607, 1615, 1619, 1633, 1634, 1653, 1654, 1664, 1666, 1698, 1703, 2909, 2912, 2915, 2916, 2918, 2926, 2961, 2961, 3159, 3166, 3266, 3271, 3447, 3456, 3603, 3609]}, "dispersion_cm-1": {"(ζ, 0, 0)": {"ζ = 0": [0, 0, 0, 42, 49, 58, 60, 63, 71, 77, 79, 80, 90, 95, 99, 106, 111, "…", 3269, 3447, 3456, 3604, 3610], "ζ = 1/4*": [23, 26, 44, 51, 57, 63, 65, 72, 74, 76, 84, 86, 90, 94, 100, "…", 3267, 3447, 3457, 3604, 3610], "ζ = 1/2": [39, 48, 51, 54, 60, 61, 67, 71, 74, 85, 92, 93, 93, 97, 105, "…", 3266, 3447, 3458, 3603, 3610]}, "(0, ζ, 0)": {"ζ = 0": [0, 0, 0, 42, 51, 58, 60, 63, 72, 77, 78, 80, 89, 95, 99, 106, 111, "…", 3285, 3447, 3451, 3604, 3608], "ζ = 1/4*": [20, 32, 44, 47, 49, 54, 64, 67, 71, 76, 82, 82, 90, 91, 100, "…", 3285, 3447, 3451, 3604, 3608], "ζ = 1/2": [35, 39, 45, 48, 52, 60, 64, 70, 74, 79, 83, 84, 94, 96, 99, "…", 3285, 3447, 3451, 3604, 3608]}, "(0, 0, ζ)": {"ζ = 0": [0, 0, 0, 42, 49, 58, 60, 63, 71, 77, 77, 80, 89, 95, 99, 106, 111, "…", 3274, 3447, 3453, 3604, 3612], "ζ = 1/4*": [16, 25, 38, 49, 50, 57, 59, 62, 68, 74, 80, 83, 88, 95, 99, "…", 3275, 3447, 3453, 3604, 3611], "ζ = 1/2": [30, 31, 39, 48, 55, 57, 61, 64, 73, 80, 87, 87, 90, 93, 94, "…", 3276, 3447, 3453, 3604, 3611]}}, "density_of_states": {"bin_width_cm-1": 200, "percent_of_modes": [28, 18, 8, 8, 4, 5, 6, 5, 8, 0, 0, 0, 0, 0, 5, 1, 1, 1, 1]}, "mean_frequency_cm-1": 862, "mean_frequency_by_element_cm-1": {"Na": 197, "Li": 437, "H": 1640, "C": 901, "O": 442}, "debye_temperature_of_the_mean_frequency_K": 1654, "widest_gap_cm-1": 1190, "branch_groups": [{"branches": 72, "range_cm-1": [0, 331], "kinetic_energy_percent": {"O": 60, "Na": 17, "C": 13}}, {"branches": 6, "range_cm-1": [425, 476], "kinetic_energy_percent": {"Li": 81, "O": 15}}, {"branches": 6, "range_cm-1": [486, 533], "kinetic_energy_percent": {"Li": 79, "O": 13}}, {"branches": 2, "range_cm-1": [593, 620], "kinetic_energy_percent": {"H": 82}}, {"branches": 4, "range_cm-1": [677, 723], "kinetic_energy_percent": {"H": 83, "O": 10}}, {"branches": 8, "range_cm-1": [771, 810], "kinetic_energy_percent": {"O": 63, "C": 20, "H": 15}}, {"branches": 2, "range_cm-1": [824, 837], "kinetic_energy_percent": {"H": 63, "O": 28}}, {"branches": 2, "range_cm-1": [844, 857], "kinetic_energy_percent": {"H": 90}}, {"branches": 2, "range_cm-1": [900, 918], "kinetic_energy_percent": {"H": 94}}, {"branches": 6, "range_cm-1": [1063, 1073], "kinetic_energy_percent": {"H": 55, "C": 39}}, {"branches": 2, "range_cm-1": [1079, 1081], "kinetic_energy_percent": {"H": 56, "C": 38}}, {"branches": 8, "range_cm-1": [1367, 1390], "kinetic_energy_percent": {"O": 51, "C": 37, "H": 12}}, {"branches": 7, "range_cm-1": [1398, 1415], "kinetic_energy_percent": {"H": 82, "O": 15}}, {"branches": 1, "range_cm-1": [1428, 1430], "kinetic_energy_percent": {"H": 62, "O": 24, "C": 14}}, {"branches": 12, "range_cm-1": [1599, 1718], "kinetic_energy_percent": {"C": 46, "H": 35, "O": 19}}, {"branches": 6, "range_cm-1": [2908, 2929], "kinetic_energy_percent": {"H": 93}}, {"branches": 2, "range_cm-1": [2961, 2963], "kinetic_energy_percent": {"H": 92}}, {"branches": 2, "range_cm-1": [3155, 3176], "kinetic_energy_percent": {"H": 94}}, {"branches": 2, "range_cm-1": [3261, 3301], "kinetic_energy_percent": {"H": 94}}, {"branches": 2, "range_cm-1": [3445, 3464], "kinetic_energy_percent": {"H": 94}}, {"branches": 2, "range_cm-1": [3602, 3616], "kinetic_energy_percent": {"H": 94}}], "zero_point_energy_meV_per_atom": 160.3, "vibrational_free_energy_meV_per_atom": {"50 K": 160, "100 K": 158, "200 K": 149, "298 K": 135, "600 K": 64, "1000 K": -72}, "vibrational_entropy_J_per_K_mol_atoms": {"50 K": 1.7, "100 K": 5.2, "200 K": 11.7, "298 K": 16.6, "600 K": 27.6, "1000 K": 37.6}, "isochoric_heat_capacity_J_per_K_mol_atoms": {"50 K": 3.2, "100 K": 7.2, "200 K": 11.3, "298 K": 13.6, "600 K": 18.0, "1000 K": 20.9}, "isochoric_specific_heat_at_298_K_J_per_g_K": 1.28, "mean_on_site_force_constant_N_per_m": {"Na": 60, "Li": 86, "H": 232, "C": 922, "O": 445}, "rms_displacement_along_one_axis_at_298_K_Å": null, "rms_displacement_along_one_axis_at_0_K_Å": null, "rms_displacement_by_axis_at_298_K_Å": null}, "ground_state": {"method": "r²SCAN+rVV10", "program": "dft", "energy_above_hull_meV_per_atom": 85, "magnetic_order": "none"}, "notes_on_the_results": {"notes": ["The zone's boundary is listed only where a wave doubles the cell. The softest mode there has 65% of its kinetic energy on O and 22% on Na, and moves the atoms mostly along a. O moves furthest.", "A mode at Γ or on the zone's boundary is too soft, beside the calculation's noise, to be sure of its frequency or that it's real, so the displacements are unsettled and may be far off, and the sums at 50 to 200 K are less sure than the rest."]}, "run_times": {"this_property": ["r²SCAN+rVV10 single point, 703 runs: from 13 s (52 atoms, 32 k-points) to 3.4 min (104 atoms, 16 k-points) on 16 vCPUs, summing to 6.6 h.", "r²SCAN DFPT permittivity and Born charges with their ground state (52 atoms, 24 k-points, further k-points of its own for the field's response): 45 s on 16 vCPUs (Intel Xeon).", "phonopy, phonon spectrum and thermal properties from given force constants (52 atoms): 21 s on 4 vCPUs (AMD EPYC).", "phonopy, phonon density of states from given force constants (52 atoms): 6 s on 4 vCPUs (AMD EPYC).", "phonopy, phonon dispersion from given force constants (52 atoms): 2 s on 4 vCPUs (AMD EPYC).", "Together these used 106 vCPU-hours."]}}